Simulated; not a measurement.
{"formula": "InVO4", "space_group": "Pnc2", "property": "band gap", "method": {"name": "HSE06, without phonons or spin–orbit coupling, but for the values that name the coupling", "program": "dft", "known_error": "In our tests on 25 oxides of early transition metals to which it gave 2 to 4 eV, HSE06 missed the measured gap, mostly an edge of absorption, by 0.4 eV on average, and was usually too wide."}, "notes": ["HSE06's band edges were sought on its k-mesh, at points where the ground state's bands lie at or near their edges, and where its own levels pointed to a narrower gap. So a place that symmetry doesn't fix is usually taken from those bands, and is only rough.", "Coordinates of k are in the reciprocal axes of the conventional cell."], "values": {"band_gap_eV": 3.69, "gap_type": "indirect", "valence_top_at": "near k = (0.22, 0, 0)", "conduction_bottom_at": "zone-boundary point k = (0, 0, 0.5)", "least_direct_gap_eV": 3.82, "least_direct_gap_at": "near k = (0.23, 0.23, 0)", "band_gap_with_spin_orbit_eV": 3.69}, "structure": {"cell": {"a": 4.983, "b": 4.666, "c": 5.879}, "sites": [["In", "2a", 0, 0, 0], ["V", "2b", 0.5, 0, 0.3796], ["O", "4c", 0.2053, 0.1985, 0.2897], ["O", "4c", 0.35, 0.7393, 0.057]], "relaxed_in": "r²SCAN", "starting_structure": "a calculated one from the Alexandria database"}, "ground_state": {"method": "r²SCAN", "program": "dft", "energy_above_hull_meV_per_atom": 60, "band_gap_eV": 2.57, "magnetic_order": "none"}, "notes_on_the_results": {"notes": ["Spin–orbit coupling doesn't change the gap in r²SCAN on this structure, and so is taken not to change HSE06's.", "The remaining notes are on the crystal's structure and ground state.", "The crystal lies 60 meV per atom above another structure of this formula, a measured one (COD 2106117) in space group Cmcm."]}, "run_times": {"this_property": ["HSE06 single point with band energies (12 atoms, 64 k-points, bands at 4 k-points): 20 s on 16 vCPUs (AMD EPYC).", "r²SCAN+SOC single point with band energies (12 atoms, 72 k-points, with a search for the band edges over many further k-points): 21 s on 16 vCPUs (AMD EPYC).", "Together these used 11 vCPU-minutes.", "Of these, the runs added for a study of the band edges with spin–orbit coupling (methods run: r²SCAN+SOC) used 5.6 vCPU-minutes.", "A calculation may also rest on runs that weren't added for it."]}}